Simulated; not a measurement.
{"reaction": "GeMe3Br → GeMe3 + Br", "what": "Loss of Br from bromotrimethylgermane as a radical, in the gas", "ligands": {"Me": "methyl"}, "about": "Each species is calculated as one uncharged molecule in vacuum, in its lowest form found, whatever its form in a real solid, liquid or vapour. Molecules are chosen to fill series, and some have never been made.", "series": ["Loss of Br from MMe3Br as a radical, in the gas", "Loss of X from GeMe3X as a radical, in the gas", "Loss of Br from GeBrZ3 as a radical, in the gas"], "method": {"program": "The DFT code, in Gaussian basis sets, with all electrons and scalar relativity (X2C).", "structures": "Shapes, conformers and spins were searched with the learned potential OrbMol-v2. The lowest few of each spin were then relaxed in PBE0-D3(BJ), which also gave the harmonic vibrations. That used x2c-TZVPPall on C and H, and the energies' basis on other atoms.", "energies": "Single points on those structures, each with a search for lower electronic states, in x2c-TZVPPall (quadruple zeta from K on) with added diffuse functions, and with no counterpoise correction. Open shells are unrestricted, and so is a singlet where that lowers it. Each species has the spin that is lowest in ωB97M-V, which is the main method. ωB97M(2) is a double hybrid.", "CCSD(T)": "On restricted Hartree–Fock orbitals, in x2c-TZVPPall, plus MP2's change on going to x2c-QZVPPall with added diffuse functions. Hf to Hg instead have cc-pwCVTZ-PP and cc-pwCVQZ-PP, with core potentials. The valence is correlated, with any shells just under it, and the rest is frozen. It isn't extrapolated to a complete basis.", "thermal_terms": "An ideal gas at 1 bar, of rigid rotors with PBE0-D3(BJ)'s unscaled harmonic vibrations. The entropy of modes under about 100 cm⁻¹ is damped by Grimme's formula. Only one conformer counts, so entropies and free energies of floppy molecules are rough. All the methods share these terms, and the spin–orbit shift.", "charges_and_bond_orders": "Intrinsic charges and spin populations come from the DFT code's own form of intrinsic atomic orbitals, and bond orders are Wiberg–Mayer indices in similar orbitals.", "spin_orbit_coupling": "Only degenerate radicals' first-order lowering is counted, from their PBE0 orbitals, or for a free atom from the DFT code's built-in PBE atom."}, "check_against_measurements": "On 36 measured main-group bond enthalpies (nearly all to H, halogens or alkyls, and none of them to Ga or In), ωB97M-V is off by a mean of 10 kJ/mol (3.1%), and passes the marks that were set beforehand. Its changes between like molecules are 18% off, and 40 of the 40 clear ones have the right sign. The other methods' mean errors are PBE0-D3(BJ) 4.7% on 39, r²SCAN-D4 5.4% on 39, ωB97M(2) 3.3%, CCSD(T) 3.3% on 38. Cases that the two ωB97M functionals were probably fitted to don't count for those.", "check_of_the_search": "Of 139 random reactions that were searched again, with 2.5 times the effort and other random starts, 0 of 263 species and 2 of 32 saddles came out over 4 kJ/mol lower. The largest fall in a barrier was 41 kJ/mol (13%). The reaction enthalpies moved by a mean of 0.1 kJ/mol (0.04%). That leaves out 1 whose repeat hadn't ended.", "products_less_reactants": {"enthalpy_at_298_K_kJ_per_mol": {"ωB97M-V": 367.9, "PBE0-D3(BJ)": 373.6, "r²SCAN-D4": 372.2, "ωB97M(2)": 380.4, "CCSD(T)": 378.1}, "agreement": "The 5 values agree on its sign. They span 12 kJ/mol, or 3% of ωB97M-V's.", "its_parts_kJ_per_mol": {"ωB97M-V electronic energy": 387.7, "spin–orbit shift": -15.4, "PBE0-D3(BJ) zero-point energy": -6.4, "heating to 298 K": 2.1}, "PBE0-D3(BJ)_entropy_at_298_K_J_per_mol_K": 137, "ωB97M-V_Gibbs_energy_at_1_bar_kJ_per_mol": {"298 K": 327, "500 K": 299, "700 K": 272}, "D3(BJ)_dispersion's_part_of_PBE0's_value_kJ_per_mol": 8.4}, "the_broken_bond_in_PBE0-D3(BJ)": {"ligand": "Br", "distances_Å": {"Ge–Br": 2.337}, "bond_order": 0.86, "relaxed_force_constant_N_per_m": 181, "ligand's_intrinsic_charge_e": -0.33, "ligand's_Bader_charge_e": -0.56, "electronic_energy_to_part_the_unrelaxed_fragments_kJ_per_mol": 396, "their_relaxation_afterwards_kJ_per_mol": {"the rest": -4, "the ligand": 0}}, "ceilings_on_the_rate": {"method": "A rough ceiling, as no path was searched: the equilibrium constant, times the rate at which the two products would rejoin if every collision of hard spheres 5 Å across did so, and at most kT/h. A barrier to rejoining, a change of spin or the need to line up makes the real rate lower, perhaps by powers of ten. It's the forward rate alone, in the high-pressure limit, so a small molecule at a reactor's pressure can be far slower, and a surface far faster. The rates aren't checked against measurements, and an error of 10 kJ/mol changes one 8-fold at 300 °C. The methods share their entropies, whose error can be tenfold too, and isn't in the spread.", "200 °C": {"log10_of_the_rate_per_s": {"ωB97M-V": -23.7, "PBE0-D3(BJ)": -24.3, "r²SCAN-D4": -24.2, "ωB97M(2)": -25.1, "CCSD(T)": -24.8}, "spread_across_methods_in_powers_of_ten": 1.4, "in_ωB97M-V": {"set_by": "the products' parting", "ΔH_kJ_per_mol": 368, "log10_of_the_prefactor_of_exp(−ΔH/RT)_per_s": 16.9}}, "300 °C": {"log10_of_the_rate_per_s": {"ωB97M-V": -16.7, "PBE0-D3(BJ)": -17.2, "r²SCAN-D4": -17.0, "ωB97M(2)": -17.8, "CCSD(T)": -17.6}, "spread_across_methods_in_powers_of_ten": 1.1, "in_ωB97M-V": {"set_by": "the products' parting", "ΔH_kJ_per_mol": 368, "log10_of_the_prefactor_of_exp(−ΔH/RT)_per_s": 16.8}}, "400 °C": {"log10_of_the_rate_per_s": {"ωB97M-V": -11.7, "PBE0-D3(BJ)": -12.2, "r²SCAN-D4": -12.0, "ωB97M(2)": -12.7, "CCSD(T)": -12.5}, "spread_across_methods_in_powers_of_ten": 1.0, "in_ωB97M-V": {"set_by": "the products' parting", "ΔH_kJ_per_mol": 367, "log10_of_the_prefactor_of_exp(−ΔH/RT)_per_s": 16.8}}}, "species": [{"species": "GeMe3Br", "name": "bromotrimethylgermane", "formula": "C3H9BrGe", "spin": "singlet", "starts_relaxed": {"by the learned potential": 16, "by DFT, until clearly higher": 1}, "in_PBE0-D3(BJ)": {"bonds_to_the_centre": [{"ligand": "Me", "count": 3, "distances_Å": {"Ge–C": 1.939}, "bond_order": 0.91, "relaxed_force_constant_N_per_m": 265, "ligand's_intrinsic_charge_e": -0.22}, {"ligand": "Br", "count": 1, "distances_Å": {"Ge–Br": 2.337}, "bond_order": 0.86, "relaxed_force_constant_N_per_m": 181, "ligand's_intrinsic_charge_e": -0.33}], "angles_degrees": {"Br–Ge–C": [106], "C–Ge–C": [113]}, "centre's_charge_e": {"intrinsic": 1.0, "Bader": 1.61}, "dipole_moment_D": 2.99, "highest_filled_level_eV": -7.69, "orbital_gap_eV": 7.28, "zero_point_energy_kJ_per_mol": 291.5, "entropy_at_298_K_J_per_mol_K": 392, "strongest_harmonic_infrared_bands_[cm⁻¹,km/mol]": [[281, 35], [621, 45], [765, 16], [850, 165], [1261, 33]], "atoms_Å": "Ge 0.000 0.000 0.000; C 0.088 0.128 1.933; H -0.524 -0.649 2.387; H 1.117 0.009 2.269; H -0.280 1.105 2.253; C 1.173 1.265 -0.887; H 0.853 2.285 -0.666; H 1.143 1.109 -1.964; H 2.196 1.131 -0.539; C -1.818 0.070 -0.671; H -2.420 -0.708 -0.202; H -2.257 1.044 -0.445; H -1.824 -0.081 -1.750; Br 0.808 -2.125 -0.543"}}, {"species": "GeMe3", "name": "trimethylgermanium", "formula": "C3H9Ge", "spin": "doublet", "⟨S²⟩_in_ωB97M-V": 0.751, "starts_relaxed": {"by the learned potential": 16, "by DFT, until clearly higher": 1}, "in_PBE0-D3(BJ)": {"bonds_to_the_centre": [{"ligand": "Me", "count": 3, "distances_Å": {"Ge–C": 1.962}, "bond_order": 0.94, "relaxed_force_constant_N_per_m": 238, "ligand's_intrinsic_charge_e": -0.24}], "angles_degrees": {"C–Ge–C": [110]}, "centre's_charge_e": {"intrinsic": 0.71, "Bader": 1.12}, "centre's_intrinsic_spin_population": 0.85, "dipole_moment_D": 0.63, "highest_filled_level_eV": -5.24, "orbital_gap_eV": 3.33, "zero_point_energy_kJ_per_mol": 285.1, "entropy_at_298_K_J_per_mol_K": 354, "strongest_harmonic_infrared_bands_[cm⁻¹,km/mol]": [[592, 64], [840, 120], [3043, 33], [3132, 24], [3158, 20]], "atoms_Å": "Ge 0.000 0.000 0.000; C 1.305 0.403 -1.408; H 0.815 0.469 -2.379; H 1.784 1.363 -1.193; H 2.074 -0.368 -1.454; C -1.364 1.409 0.058; H -0.885 2.368 0.274; H -2.096 1.201 0.838; H -1.881 1.484 -0.898; C 0.912 -0.106 1.733; H 1.391 0.853 1.950; H 1.676 -0.882 1.718; H 0.201 -0.328 2.529"}}, {"species": "Br", "name": "bromine atom", "formula": "Br", "smiles": "[Br]", "spin": "doublet", "⟨S²⟩_in_ωB97M-V": 0.752}], "run_times": ["search over shapes, conformers and spins, with the learned potential OrbMol-v2, 2 runs (13 to 14 atoms): 43 to 48 s each on 4 vCPUs (AMD EPYC).", "PBE0-D3(BJ) relaxations and vibrations, in the DFT code (14 atoms): 118 s on 8 vCPUs (AMD EPYC).", "single points in four functionals, with PBE0's charges and bond orders, in the DFT code (14 atoms): 80 s on 8 vCPUs (AMD EPYC).", "PBE0-D3(BJ) relaxations and vibrations, in the DFT code, 2 runs (1 to 13 atoms): 7 to 67 s each on 4 vCPUs (AMD EPYC, Intel Xeon).", "single points in four functionals, with PBE0's charges and bond orders, in the DFT code, 2 runs (1 to 13 atoms): 12 to 63 s each on 4 vCPUs (AMD EPYC, Intel Xeon).", "CCSD(T) in a triple-zeta basis, and MP2 in a quadruple-zeta one, in the DFT code, 2 runs (13 to 14 atoms): 96 to 113 s each on 16 vCPUs (AMD EPYC).", "CCSD(T) in a triple-zeta basis, and MP2 in a quadruple-zeta one, in the DFT code (1 atoms): 4 s on 4 vCPUs (AMD EPYC).", "PBE0-D3(BJ) single points of the two unrelaxed fragments, in the DFT code (13 atoms): 8 s on 4 vCPUs (AMD EPYC)."]}